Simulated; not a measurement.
{"formula": "Ba2CaWO6", "space_group": "Fm-3m", "property": "large polarons", "method": {"name": "r²SCAN, by Fröhlich's model and Feynman's solution of it, from the band masses, the Born charges and the vibrations at Γ", "program": "dft", "known_error": "In our tests on six simple semiconductors and halides, the electrons' coupling lay within 20% of the value that follows from measurements in five (listed by Devreese, arXiv:cond-mat/0004497) and was half of it in CuCl (whose measured phonon we took from memory), and holes, edges of d or f bands and compounds of Pb, Bi or Po weren't tested."}, "notes": ["Spin–orbit coupling is left out. Where an edge is made of the levels of W, other than s levels, it can change that carrier's mass severalfold, and the other values change with the mass.", "Masses are in electron masses, at the polar phonons' energy from each band edge, and α is the Fröhlich coupling. The model leaves out short-range forces, which can trap a carrier whatever its α.", "The remaining notes are on the crystal's structure and ground state.", "In a wide-gap oxide of Ti, V, Nb, Ta, Mo or W, the gap in r²SCAN is typically 0 to 15% below the measured edge of absorption, by our tests."], "caution": "Some of these results are doubtful; see the notes after them.", "structure": {"cell": {"a": 8.405}, "sites": [["Ba", "8c", 0.25, 0.25, 0.25], ["Ca", "4a", 0, 0, 0], ["W", "4b", 0.5, 0.5, 0.5], ["O", "24e", 0.2711, 0, 0]], "relaxed_in": "r²SCAN", "starting_structure": "a calculated one from the Materials Project"}, "values": {"electron_frohlich_coupling": null, "electron_polaron_binding_meV": null, "electron_polaron_mass_m_e": null, "hole_frohlich_coupling": null, "hole_polaron_binding_meV": null, "hole_polaron_mass_m_e": null, "mean_longitudinal_polar_phonon_meV": null}, "ground_state": {"method": "r²SCAN", "program": "dft", "energy_above_hull_meV_per_atom": 0, "magnetic_order": "none"}, "notes_on_the_results": {"notes": ["A vibration at Γ is imaginary, at 76i cm⁻¹, so the crystal would distort. That vibration's kinetic energy is 100% O.", "ε∞ is 4.17. What follows is for the undistorted crystal, and leaves out any vibration that stays imaginary with the long wave's own field. By the others, 1/ε∞ − 1/ε₀, as a mean over directions, is 0.208. The longitudinal polar modes that screen most lie between 16 and 90 meV. One mean stands for them only roughly. Of all this, only ε∞ counts as a value.", "Electrons, at X: the conductivity mass is 0.86, and α uses ⟨√m⟩² = 0.96. Summed over the polar modes, α is 3.26, and with a mean phonon of 57 meV the length √(ħ/2mω) is 8.3 Å. The polaron is bound by 196 meV, and its mass is 2.0. With the band's anisotropy, the coupling is taken to add to the polaron's mass as α = 3.73 would in a round band. By direction and band, the masses run from about 0.62 to 2.9 or more, so one mass stands for them only roughly. None of these numbers for the electrons counts as a value, since the crystal would distort.", "Holes, at Γ: the conductivity mass is 2.4, and α uses ⟨√m⟩² = 2.5, over 3 bands. Summed over the polar modes, α is 5.28, and with a mean phonon of 57 meV the length √(ħ/2mω) is 5.1 Å. The polaron is bound by 328 meV, and its mass is 13. With the band's anisotropy, the coupling is taken to add to the polaron's mass as α = 5.62 would in a round band. The bands' mixing, which is left out, would make the polaron heavier. By direction and band, the masses run from about 1.3 to 17 or more, so one mass stands for them only roughly. The polaron's mass is unsure, since at so strong a coupling it rises steeply with any error in α, and the carrier may trap itself. None of these numbers for the holes counts as a value, since the crystal would distort."]}, "run_times": {"this_property": ["r²SCAN DFPT Γ-point phonons, permittivity and Born charges with their ground state (10 atoms, 4×4×4 k-mesh, further k-points of its own for the field's response): 28 s on 4 vCPUs (AMD EPYC).", "r²SCAN single point with band energies, 2 runs (10 atoms, 4×4×4 k-mesh): 6 s (bands at 56 k-points) and 6 s (bands at 49 k-points) on 4 vCPUs (AMD EPYC).", "Together these used 2.7 vCPU-minutes."]}}